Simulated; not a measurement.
{"material": "amorphous In₉₅Hf₅ oxide", "family": "amorphous oxide semiconductors", "design": {"base": "In", "second": "Hf", "second_percent": 5, "third": null, "third_percent": 0, "fourth": null, "fourth_percent": 0}, "nominal_atomic_percent": {"Hf": 1.98, "In": 37.62, "O": 60.4}, "method": "One cell of this glass, which learned potentials quenched from the melt and DFT then relaxed. One cell's values scatter about the glass's. Springs kept the hot anions from pairing. So fast a quench leaves more disorder than a real glass has, and the composition may really crystallise or unmix. VASP then calculated the cells in r²SCAN+rVV10 at one k-point, without spin. A cell counts as relaxed if no force is over 0.15 eV/Å. A learned potential proposes how the ions follow a strain or a field, and directions in which it slides are pinned. That can leave one cell's modulus a fifth too high. The moduli are Voigt's averages, an upper bound. Neighbours are counted within 1.32 times the cation's usual distance to its three nearest anions, and their means are over the cations. The mean bond length averages each kind of bond's median. The formation energy is from the elements' crystals and molecules, whose runs had their own cutoff and k-meshes, with no correction. The electrons' responses are plain r²SCAN's. ε∞ is from our DFT code, by perturbation theory on a 3×3×3 mesh, with the cells as VASP had relaxed them. The ions' part of κ is VASP's, with Born charges from a finite field at one k-point. The spectrum is VASP's, of independent electrons on a 3×3×3 mesh, with the empty bands raised by HSE06's shift. Tauc's line is fitted where α is 30,000 to 200,000 per cm, and no gap is given where it ends well below the cells' lowest transitions. The index is at 633 nm, from our DFT code's ε∞, with that spectrum's dispersion.", "check_against_measurements": {"summary": "Against measurements on dense films and bulk glasses of oxides and oxynitrides, this method's mean error, and its root-mean-square error in a change, were: density 1% low and 5% (45 cases); Young's modulus 18% low and 21% (29 cases); index 1% high and 3% (34 cases); dielectric constant κ 3% low and 37% (76 cases); Tauc gap 13% low and 23% (31 cases, and 1 with no value). Over amorphous materials of all sorts, they were 1% high and 2% for 50 bond lengths, and 1% high and 13% for 53 coordination numbers. No formation energy or thermal conductivity was compared. Those cases had ε∞ from VASP's finite field at one k-point, so the index and κ with our DFT code's ε∞ haven't been compared with measurements.", "properties": {"density": {"bar": "met", "least_change_taken_as_resolved": "12%"}, "Young's modulus": {"bar": "missed, with an error in a change of 21% (23% among films), against a bar of 11% and 64% for predicting no change", "least_change_taken_as_resolved": "26%"}, "refractive index": {"bar": "missed, with an error in a change of 4.1% among films, against a bar of 3.5% and 19% for predicting no change", "least_change_taken_as_resolved": "7%"}, "dielectric constant κ": {"bar": "missed, with an error in a change of 37% (45% among films), against a bar of 15% and 90% for predicting no change", "least_change_taken_as_resolved": "57%"}, "mean bond length": {"bar": "missed, with an error in a change of 2.7% among films, against a bar of 2% and 22% for predicting no change", "least_change_taken_as_resolved": "4%"}, "mean coordination number": {"bar": "missed, with an error in a change of 13% (15% among films), against a bar of 10% and 69% for predicting no change", "least_change_taken_as_resolved": "17%"}}}, "atoms_in_the_cell": {"Hf": 2, "In": 38, "O": 61}, "density_g_per_cm3": 6.983, "youngs_modulus_gpa": 97.467, "mean_coordination": 5.65, "mean_bond_length_angstrom": 2.152, "formation_energy_ev_per_atom": -1.873, "static_dielectric_constant": 16.593, "refractive_index": 2.19, "bulk_modulus_gpa": 116.441, "shear_modulus_gpa": 35.82, "electronic_dielectric_constant": 4.496, "hse06_gap_between_levels_at_gamma_ev": 2.168, "failures": [], "structure_from_the_learned_potential": {"cubic_cell_side_angstrom": 11.085, "positions_angstrom": {"Hf": [[1.668, 9.491, 0.439], [0.9, 6.966, 8.428]], "In": [[10.663, 6.362, 0.973], [0.002, 9.936, 8.58], [9.558, 5.45, 4.889], [3.683, 7.242, 10.391], [5.301, 2.467, 2.055], [6.208, 9.649, 5.151], [3.314, 9.325, 7.304], [9.291, 0.69, 3.746], [0.729, 0.612, 5.743], [8.656, 7.521, 9.799], [7.791, 10.537, 7.621], [7.403, 1.903, 10.538], [9.526, 9.858, 0.818], [9.567, 2.084, 7.496], [6.634, 2.367, 5.193], [6.863, 7.606, 1.762], [7.72, 4.414, 7.898], [3.702, 8.757, 3.559], [0.985, 3.916, 6.81], [3.513, 3.027, 4.649], [0.056, 8.707, 3.569], [2.361, 6.201, 5.08], [8.308, 4.089, 2.521], [2.226, 3.827, 11.04], [5.99, 7.063, 7.886], [2.139, 1.267, 8.931], [4.193, 4.21, 7.849], [6.184, 5.759, 4.802], [5.237, 10.166, 10.241], [6.804, 10.758, 2.0], [10.57, 4.209, 9.598], [10.748, 1.771, 0.683], [8.806, 7.985, 6.32], [0.596, 3.723, 3.109], [3.841, 5.58, 2.124], [2.002, 0.756, 2.792], [5.452, 1.458, 7.979], [5.836, 4.791, 10.676]], "O": [[0.636, 2.415, 10.051], [1.567, 2.107, 4.474], [5.828, 9.177, 3.094], [2.363, 7.324, 7.028], [7.678, 8.482, 8.205], [2.525, 4.6, 3.423], [5.422, 3.747, 3.91], [3.943, 0.108, 8.632], [0.469, 4.929, 5.083], [0.266, 10.731, 3.95], [8.306, 9.878, 5.647], [10.057, 4.09, 7.471], [0.352, 10.934, 1.238], [4.538, 5.782, 9.199], [9.983, 9.123, 10.115], [2.485, 5.953, 0.544], [6.835, 9.312, 0.411], [8.734, 10.018, 2.702], [4.695, 2.559, 6.405], [5.302, 6.541, 0.781], [4.262, 3.873, 0.883], [3.214, 3.014, 9.291], [10.583, 8.104, 7.563], [7.508, 2.487, 7.078], [8.734, 7.323, 0.813], [4.324, 6.656, 3.902], [3.982, 1.429, 3.283], [2.58, 9.945, 2.273], [4.715, 8.527, 8.729], [6.713, 0.29, 9.238], [6.249, 0.266, 6.383], [0.91, 1.949, 7.357], [8.846, 0.802, 0.493], [1.321, 5.018, 8.59], [7.267, 5.926, 9.37], [7.28, 6.04, 3.061], [8.79, 3.093, 9.478], [5.839, 5.163, 6.842], [3.697, 9.156, 0.162], [4.087, 9.619, 5.407], [2.923, 4.494, 6.19], [1.569, 2.445, 1.612], [1.69, 8.037, 9.855], [7.141, 1.231, 3.457], [9.896, 1.438, 5.539], [7.033, 3.51, 0.993], [1.862, 7.812, 3.955], [1.414, 10.71, 9.952], [6.026, 3.213, 9.238], [8.081, 3.92, 4.581], [1.503, 10.377, 7.15], [9.934, 2.444, 2.598], [0.137, 4.414, 0.529], [10.11, 5.21, 2.774], [10.384, 6.317, 9.8], [5.759, 0.908, 0.662], [9.591, 0.202, 8.24], [9.865, 7.516, 4.588], [0.268, 8.267, 1.482], [8.401, 5.966, 6.539], [6.388, 7.675, 5.854]]}}, "structure_relaxed_by_dft": {"cubic_cell_side_angstrom": 11.065, "positions_angstrom": {"Hf": [[1.666, 9.469, 0.442], [0.903, 6.945, 8.413]], "In": [[10.657, 6.343, 0.976], [0.006, 9.912, 8.56], [9.54, 5.432, 4.903], [3.68, 7.224, 10.379], [5.299, 2.451, 2.057], [6.204, 9.642, 5.124], [3.315, 9.307, 7.287], [9.266, 0.681, 3.746], [0.728, 0.613, 5.731], [8.638, 7.506, 9.784], [7.774, 10.534, 7.601], [7.382, 1.899, 10.514], [9.502, 9.822, 0.819], [9.56, 2.081, 7.488], [6.615, 2.359, 5.189], [6.861, 7.596, 1.761], [7.7, 4.404, 7.884], [3.694, 8.747, 3.541], [0.996, 3.911, 6.796], [3.499, 3.027, 4.637], [0.034, 8.693, 3.562], [2.355, 6.198, 5.059], [8.29, 4.078, 2.52], [2.232, 3.812, 11.025], [5.988, 7.055, 7.867], [2.138, 1.259, 8.921], [4.18, 4.209, 7.837], [6.165, 5.748, 4.789], [5.233, 10.14, 10.215], [6.803, 10.743, 1.976], [10.557, 4.197, 9.582], [10.711, 1.765, 0.679], [8.782, 7.983, 6.31], [0.589, 3.719, 3.1], [3.851, 5.557, 2.127], [1.985, 0.759, 2.788], [5.427, 1.454, 7.964], [5.832, 4.785, 10.66]], "O": [[0.628, 2.399, 10.021], [1.547, 2.124, 4.47], [5.817, 9.166, 3.07], [2.363, 7.309, 7.013], [7.661, 8.48, 8.192], [2.508, 4.602, 3.411], [5.399, 3.752, 3.885], [3.933, 0.093, 8.609], [0.474, 4.939, 5.083], [0.267, 10.718, 3.94], [8.306, 9.886, 5.626], [10.046, 4.093, 7.451], [0.336, 10.906, 1.233], [4.525, 5.765, 9.189], [9.972, 9.099, 10.094], [2.471, 5.936, 0.558], [6.845, 9.286, 0.391], [8.714, 9.977, 2.71], [4.676, 2.556, 6.386], [5.294, 6.531, 0.784], [4.26, 3.856, 0.879], [3.231, 2.989, 9.28], [10.567, 8.083, 7.54], [7.5, 2.47, 7.072], [8.736, 7.312, 0.822], [4.313, 6.652, 3.896], [3.962, 1.428, 3.276], [2.575, 9.935, 2.262], [4.711, 8.509, 8.71], [6.699, 0.292, 9.22], [6.227, 0.28, 6.353], [0.922, 1.943, 7.341], [8.796, 0.789, 0.521], [1.345, 4.995, 8.588], [7.254, 5.918, 9.363], [7.25, 6.016, 3.039], [8.785, 3.075, 9.472], [5.824, 5.154, 6.826], [3.701, 9.139, 0.167], [4.084, 9.608, 5.39], [2.928, 4.5, 6.174], [1.563, 2.436, 1.6], [1.695, 8.02, 9.839], [7.116, 1.239, 3.435], [9.877, 1.443, 5.53], [7.022, 3.501, 0.985], [1.848, 7.831, 3.974], [1.423, 10.686, 9.934], [6.022, 3.213, 9.214], [8.041, 3.924, 4.585], [1.503, 10.35, 7.128], [9.905, 2.434, 2.599], [0.132, 4.388, 0.543], [10.088, 5.205, 2.781], [10.373, 6.304, 9.778], [5.727, 0.899, 0.648], [9.578, 0.199, 8.231], [9.824, 7.498, 4.575], [0.283, 8.242, 1.483], [8.389, 5.961, 6.552], [6.385, 7.669, 5.831]]}}, "run_times": ["r²SCAN response to a field in our DFT code, 4 runs (101 atoms): 33 to 40 s each on one H100."]}